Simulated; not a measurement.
{"formula": "MnSn2SbO8", "space_group": "Cmmm", "property": "magnetocrystalline anisotropy and orbital moments", "method": {"name": "r²SCAN with spin–orbit coupling, in the projected form, by second variation", "program": "dft", "known_error": "Our tests hardly cover such a crystal, and so don't give its error. r²SCAN has no unique form for spins that can tilt. On 60 random magnets with small cells, in the DFT code but with older PAW data and coarser k-meshes, the spin–orbit part in its multicollinear form, which we trust less, differed from the projected form's by a median of 21%, and had the other sign for 6. In the projected form, second variation came within 10% of self-consistent runs for 56 of the 58 of those that had both."}, "notes": ["These values belong to the calculated collinear order, which may well not be the real one, and another order would have others.", "In the calculated order, spins are opposed in half of the Mn–Mn pairs at 4.65 Å and in all at 6.39 Å. The real crystal's pattern can be another.", "Spin–orbit coupling is added to the collinear state by second variation. In r²SCAN the spin moments within atomic spheres are Mn ±3.31 μB. This calculation leaves out the U, so its moments and gap differ from the ground state's. Without spin–orbit coupling, and on a rough k-mesh, the gap is about 0.7 eV.", "The anisotropy is for 0 K, and includes the dipolar energy. We haven't tested the orbital moments against measurements.", "The remaining notes are on the crystal's structure and ground state.", "In our tests on oxides, the gap in r²SCAN with a U missed measured ones by 0.5 eV on average, and was about as often too wide as too narrow.", "r²SCAN+U can choose the wrong magnetic order, or give one to a crystal that really has none."], "caution": "Some of these results are doubtful; see the notes after them.", "values": {"anisotropy_constant_MJ_per_m3": 0.21, "anisotropy_energy_meV_per_magnetic_atom": 0.18, "easy_axis": "[0.02 1 0]", "hard_axis": "[1 −0.02 0]", "direction_is_clear_of_the_known_error": null, "orbital_moments_μB": {"spins along [0.02 1 0]": {"Mn": -0.022}, "spins along c": {"Mn": -0.016}}}, "structure": {"cell": {"a": 6.518, "b": 6.628, "c": 6.387}, "sites": [["Mn", "2a", 0, 0, 0], ["Sn", "4l", 0, 0.5, 0.2464], ["Sb", "2d", 0, 0, 0.5], ["O", "4g", 0.2959, 0, 0], ["O", "4h", 0.3023, 0, 0.5], ["O", "8n", 0, 0.1915, 0.2607]], "relaxed_in": "r²SCAN+U (U = 1.7 eV on Mn)", "starting_structure": "a calculated one from the Alexandria database"}, "ground_state": {"method": "r²SCAN+U", "program": "dft", "energy_above_hull_meV_per_atom": 18, "magnetic_order": "antiferromagnetic"}, "notes_on_the_results": {"notes": ["These values may be far off, even in sign, since it is an insulator whose Mn has 4 of one spin's d orbitals, and none of the other's, over 80% full.", "The easiest direction comes out as [0.02 1 0]. Spins along c cost 0.185 meV per magnetic atom more, and along [1 −0.02 0], the hardest, 1.035. The barrier between the first two is K = 0.214 MJ/m³. In our tests on insulators semilocal functionals have missed by as much as this K, so which direction is easiest is in some doubt. The order has less symmetry than the crystal, and this is for the domain whose spins are reversed by the shortest step along [1 −1 0] and kept by that along [110].", "In meV per magnetic atom, the energy along c less that along [0.02 1 0] is made of +0.187 from spin–orbit coupling in second variation and −0.002 from the dipolar fields between the atoms (without a sample's shape). Half the change in each element's spin–orbit energy is Mn +0.187, Sn +0.004, Sb −0.009, O +0.005. That splits what two elements cause together equally between them, and would add up to the first part if second order were exact.", "Orbital moments are means over a site's atoms, projected on orthogonalised (Löwdin) atomic orbitals, in second variation, and positive where parallel to the atom's spin.", "The dipolar part is summed over the spin density of the run without spin–orbit coupling. It leaves out each atom's field on itself, taking an atom to be all the points that lie nearest to it. With touching spheres as the atoms, it would be +0.012 meV per magnetic atom, in place of −0.002.", "In its projected form, r²SCAN sees the spin density only along the direction that is being tested, so a tilt of the spins away from that direction has no exchange field.", "The finest k-mesh has 432 points, with a smearing of 0.05 eV. The directions are compared by their free energies at that smearing. The PAW data and the cutoff, of 594 eV, are the defaults of the DFT code."]}, "run_times": {"this_property": ["r²SCAN single point, 2 runs (24 atoms, spin-polarised): 36 s (45 k-points) and 46 s (54 k-points) on 4 vCPUs (Intel Xeon).", "NumPy and SciPy, dipolar sum over the spin density: 27 s on 4 vCPUs (Intel Xeon).", "r²SCAN single point with force-theorem magnetic anisotropy, continued from the converged state (24 atoms, 54 k-points, 432-point k-mesh for the non-self-consistent bands, spin-polarised): 12 min on 4 vCPUs (Intel Xeon).", "Together these used 54 vCPU-minutes."]}}